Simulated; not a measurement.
{"subject": "Segregation of Ti in place of Sc to the Σ5 (310)[001] symmetric tilt boundary of Al3Sc (L12)", "series": ["Guests in place of Sc at the Σ5 (310)[001] symmetric tilt boundary of Al3Sc (L12), in which the guest changes", "Ti in place of Sc at the grain boundaries of Al3Sc (L12), in which the boundary changes"], "method": "Plane-wave PAW r²SCAN, at a cutoff of 360 eV, with no spin–orbit coupling, zero-point energy or entropy. The periodic cell has 176 sites and one guest for every 1.06 nm² of the boundary, 8.2 Å from its images. Its size is fixed, and its second boundary, whose atoms are held, is 14.6 Å away. The learned potential PET-MAD proposed forms at the boundary from 42 starts. r²SCAN relaxed 6 of those forms, mostly the likeliest to be lowest. The perfect crystal, in a cell of 108 sites, was searched likewise. Throughout, the perfect crystal included, the guest replaces one Sc atom. It may prefer another sort of site, which isn't compared here. A guest beside a vacancy wasn't tried, and a large one may lie lower there. Relaxations ran to 0.015 eV/Å, looser than the program's default, on 4 k-points with a Gaussian smearing of 0.25 eV. Each energy is a single point on 19 k-points, at a smearing of 0.15 eV, with a search for lower electronic states, extrapolated to no smearing. In those the program solves a few k-points and interpolates to the rest, which isn't its default, and the search's trials take a coarser mesh. The other cells' meshes are about as dense. The other methods are such single points on r²SCAN's lowest structures, scaled to their own volume of Al3Sc: PBEsol (330 eV, lengths × 0.9961) and RPBE (330 eV, lengths × 1.0128). Neighbours are an element's atoms up to 1.25 times as far as its nearest. A Bader charge is left out where the program warned that the basins are ill-defined. A segregation energy is a form's energy less that of the guest's lowest form in the perfect crystal, so a negative one means that the boundary binds it. Whether the guest would dissolve or precipitate isn't tested.", "known_errors": "In our tests on 6 cases in conducting compounds, twice the area moved the lowest segregation energy by 0.03 eV on average (3% of the mean size, and at most 0.05 eV), and the change in the work of separation by 0.02 eV on average (2% of the mean size, and at most 0.03 eV). Harder searches on other potentials found a form over 0.05 eV lower, in the bulk or at the boundary, in 1 of 20 random cases, and on the faces in 1 of 20. The wider cells were of NiAl, RuAl and TiN, the searches were in those, ZrN and TaN, and neither had a silicide or an antisite.", "lab_check": "Too few measurements could be compared to pass or fail our segregation energies in conducting compounds. Against the only one, a loosely measured free energy in NiAl, r²SCAN bound the guest too strongly, by 438% of the measured size.", "clean_boundary": {"method": "r²SCAN", "crystal": "L12", "sigma": 5, "disorientation_deg": 36.87, "energy_J_m2": 0.948, "excess_volume_A": 0.36, "work_of_separation_J_m2": 2.34, "roomiest_hole_radius_A": 2.33, "roomiest_hole_radius_in_the_bulk_A": 2.04, "repeat_in_coincidence_cells": 1, "found_by": "A search of 14,203 trials on interatomic potentials, ranked by the learned PET-MAD, varied the grains' slide, the boundary's number of atoms and its repeat, at the crystal's composition. r²SCAN relaxed the lowest candidates, and this is the lowest of those that ended soundly, or the simplest that ties with it."}, "in_the_perfect_crystal": [{"form": "in place of Sc", "r²SCAN": {"site_without_the_guest": {"neighbours": "12 Al at a mean 2.89 Å", "Voronoi_volume_A3": 17.1}, "guest_to_neighbours_A": {"Al": [2.85, 2.85, 2.85, 2.85, 2.85, 2.85, 2.85, 2.85, 2.85, 2.85, 2.85, 2.85]}, "guest_Voronoi_volume_A3": 16.4, "largest_move_of_the_host_A": 0.04, "guest_Bader_charge_e": 0.94}}], "at_the_boundary": [{"form": "in place of Sc, 3.7 Å from the plane", "such_places_per_nm2": 1.89, "r²SCAN": {"site_without_the_guest": {"neighbours": "11 Al at a mean 2.87 Å and 6 Sc at a mean 3.97 Å", "Voronoi_volume_A3": 17.4}, "guest_to_neighbours_A": {"Al": [2.77, 2.79, 2.79, 2.81, 2.82, 2.82, 2.82, 2.83, 2.84, 2.88, 2.88], "Sc": [3.43, 4.0, 4.02, 4.09, 4.09, 4.26]}, "guest_Voronoi_volume_A3": 16.6, "largest_move_of_the_host_A": 0.07, "guest_Bader_charge_e": 0.89, "segregation_energy_eV": -0.25}}, {"form": "in place of Sc, 1.9 Å from the plane", "such_places_per_nm2": 1.89, "r²SCAN": {"site_without_the_guest": {"neighbours": "10 Al at a mean 2.88 Å and 6 Sc at a mean 3.87 Å", "Voronoi_volume_A3": 18.3}, "guest_to_neighbours_A": {"Al": [2.77, 2.79, 2.79, 2.8, 2.8, 2.81, 2.82, 2.85, 2.85, 2.88], "Sc": [3.48, 3.49, 3.98, 4.07, 4.09, 4.09]}, "guest_Voronoi_volume_A3": 17.2, "largest_move_of_the_host_A": 0.1, "segregation_energy_eV": -0.07}}, {"form": "in place of Sc, 3.2 Å from the plane (the tightest site)", "such_places_per_nm2": 1.89, "r²SCAN": {"site_without_the_guest": {"neighbours": "12 Al at a mean 2.91 Å", "Voronoi_volume_A3": 17.4}, "guest_to_neighbours_A": {"Al": [2.82, 2.82, 2.82, 2.83, 2.84, 2.84, 2.85, 2.89, 2.89, 2.93, 2.93, 2.95]}, "guest_Voronoi_volume_A3": 16.7, "largest_move_of_the_host_A": 0.06, "segregation_energy_eV": 0.02}}, {"form": "in place of Sc, 2.2 Å from the plane", "such_places_per_nm2": 1.89, "r²SCAN": {"site_without_the_guest": {"neighbours": "11 Al at a mean 2.95 Å and 6 Sc at a mean 4.00 Å", "Voronoi_volume_A3": 19.0}, "guest_to_neighbours_A": {"Al": [2.81, 2.81, 2.81, 2.82, 2.82, 2.82, 2.82, 2.83, 2.87, 2.87], "Sc": [3.41, 4.01, 4.09, 4.09, 4.14, 4.14]}, "guest_Voronoi_volume_A3": 17.7, "largest_move_of_the_host_A": 0.13, "segregation_energy_eV": 0.07}}, {"form": "in place of Sc, 0.4 Å from the plane", "such_places_per_nm2": 1.89, "r²SCAN": {"site_without_the_guest": {"neighbours": "12 Al at a mean 3.08 Å and 4 Sc at a mean 3.75 Å", "Voronoi_volume_A3": 20.9}, "guest_to_neighbours_A": {"Al": [2.84, 2.84, 2.95, 2.95, 2.99, 2.99, 3.0, 3.06, 3.07, 3.07, 3.27, 3.27], "Sc": [3.39, 3.47, 4.09, 4.09]}, "guest_Voronoi_volume_A3": 19.8, "largest_move_of_the_host_A": 0.09, "segregation_energy_eV": 0.41}}, {"form": "in place of Sc, 0.8 Å from the plane (the roomiest site)", "such_places_per_nm2": 1.89, "r²SCAN": {"site_without_the_guest": {"neighbours": "12 Al at a mean 3.08 Å and 5 Sc at a mean 3.83 Å", "Voronoi_volume_A3": 20.9}, "guest_to_neighbours_A": {"Al": [2.82, 2.82, 2.87, 2.87, 2.91, 2.91, 2.91, 2.92, 3.26, 3.26, 3.27], "Sc": [3.54, 3.55, 4.04, 4.09, 4.09, 4.16]}, "guest_Voronoi_volume_A3": 20.0, "largest_move_of_the_host_A": 0.07, "segregation_energy_eV": 0.5}}], "lowest_form": {"segregation_energy_eV": {"r²SCAN": -0.25, "PBEsol": -0.24, "RPBE": -0.23}, "agreement": "The methods agree on the sign. In r²SCAN, PBEsol and RPBE the boundary binds the guest. They span 0.02 eV, or 8% of the largest."}, "cohesion": {"method": "The cell is parted at the weakest cut that was found for the clean boundary (others may be as weak) by 13 Å of vacuum, with a dipole correction, and relaxed. The change in the work of separation is the guest's energy on the faces less that in its lowest form at the boundary (Rice and Wang's measure), so a positive one strengthens it and a negative one embrittles it. This is ideal brittle parting, with no plasticity, and it matters only as far as the guest gathers there. r²SCAN relaxed 3 of the potential's forms on the faces.", "lab_check": "Too few measurements could be compared to pass or fail our changes to cohesion in conducting compounds. r²SCAN had the right sign for 0 of 2 guests that mechanical tests find to strengthen NiAl's boundaries, or for 2 of 2 with the guest left where the cut finds it. No other compound was checked.", "with_the_guest_in_its_lowest_form_on_or_just_under_either_face": {"form": "in place of Sc, 3.3 Å beneath the outermost plane of a face that ends in Al", "r²SCAN": {"site_without_the_guest": {"neighbours": "11 Al at a mean 2.88 Å", "Voronoi_volume_A3": 18.4}, "guest_to_neighbours_A": {"Al": [2.74, 2.78, 2.79, 2.8, 2.8, 2.81, 2.81, 2.81, 2.85, 2.89, 2.9]}, "guest_Voronoi_volume_A3": 16.9, "largest_move_of_the_host_A": 0.14, "guest_Bader_charge_e": 0.91, "change_in_work_function_eV": -0.02, "segregation_energy_eV": -0.13}, "change_in_work_of_separation_eV_per_guest": {"r²SCAN": 0.12, "PBEsol": 0.11, "RPBE": 0.11}, "at_this_coverage": {"r²SCAN": {"J_m2": 0.02, "percent_of_the_clean_work": 0.8}}, "agreement": "The methods agree on the sign. In r²SCAN, PBEsol and RPBE it raises the work of separation of the boundary. They span 0.01 eV, or 8% of the largest."}, "with_the_guest_left_where_that_cut_finds_it": "the same form"}, "structure": {"about": "The lowest form at the boundary, relaxed in r²SCAN, in Å, from the guest outwards. The boundary is normal to z.", "cell": [[8.173, 0.0, 0.0], [4.087, 12.923, 0.0], [0.0, 0.0, 29.149]], "atoms": "Ti 0.00 0.00 0.00; Al 0.00 1.24 -2.48; Al 2.02 -0.69 -1.80; Al -2.01 -0.69 -1.80; Al 0.00 -2.58 -1.10; Al -2.00 0.65 1.88; Al 2.00 0.65 1.88; Al -2.02 1.89 -0.57; Al 2.02 1.89 -0.57; Al 0.00 2.47 1.40; Al -1.99 -1.89 0.88; Al 1.99 -1.89 0.88; Sc 0.00 -1.07 3.26; Sc 0.00 -1.33 -3.77; Sc 0.00 3.83 -1.21; Sc -4.09 -0.04 0.04; Sc 0.00 -3.99 1.49; Al -2.03 3.10 3.14; Al 2.03 3.10 3.14; Al -2.04 0.61 -4.43; Al 2.05 0.61 -4.43; Al -2.04 3.20 -3.14; Al 2.05 3.20 -3.14; Al -2.04 4.45 0.77; Al 2.04 4.45 0.77; Al -2.04 -3.26 -3.12; Al 4.09 1.25 -2.50; Al 2.04 -3.26 -3.12; Al 2.04 -4.51 -0.51; Al -2.04 -4.51 -0.51; Al 4.09 2.46 1.45; Al -4.09 -2.62 -1.13; Al -2.04 -3.19 3.31; Al 2.04 -3.19 3.31; Al -2.03 0.74 4.54; Al 2.03 0.73 4.54; Sc -4.09 -1.04 3.26; Al 0.00 2.64 4.94; Sc 0.00 2.55 -5.07; Sc -4.09 -1.33 -3.75; Sc 4.09 3.81 -1.19; Sc 0.00 -5.19 -2.44; Sc -4.09 -3.94 1.47; Sc 0.00 5.16 2.91; Al 0.00 -3.75 4.90; Al -2.04 -1.79 5.55; Al 2.05 -1.79 5.55; Al 0.00 0.00 6.20; Al 0.00 5.14 -3.76; Al 0.00 6.38 0.14; Al 0.00 -0.04 -6.38; Al -2.04 -1.97 -5.72; Al 0.00 -3.90 -5.05; Al 2.05 -1.97 -5.72; Al 2.05 5.78 -1.81; Al -2.05 5.78 -1.81; Al -2.05 -5.95 1.81; Al 2.05 -5.95 1.81; Al 4.09 2.63 4.91; Sc 4.09 2.55 -5.08; Sc -4.09 -5.19 -2.45; Sc 4.09 5.14 2.90; Al -4.08 -3.75 4.89; Al -4.09 0.00 6.19; Al -2.03 -5.75 4.35; Al 2.04 -5.75 4.35; Al -2.04 2.00 6.94; Al 2.05 2.00 6.94; Sc -2.04 4.58 5.63; Sc 2.05 4.58 5.63; Al -2.04 4.50 -5.72; Al 2.05 4.50 -5.72; Al -2.04 1.92 -7.02; Al 2.04 1.92 -7.02; Al 4.09 5.14 -3.76; Al 4.09 6.37 0.14; Al -4.08 -0.04 -6.38; Al -4.09 -3.90 -5.05; Al -2.04 -5.83 -4.40; Al 2.04 -5.83 -4.40; Al 0.00 -2.51 7.55; Sc 0.00 -2.63 -7.65; Sc -2.04 -4.44 6.91; Sc 2.05 -4.44 6.91; Sc -2.04 -0.60 8.23; Sc 2.05 -0.60 8.23; Al 0.00 3.94 7.54; Al 0.00 3.85 -7.61; Al -2.04 -4.56 -7.02; Al 2.05 -4.56 -7.02; Al -2.04 -0.68 -8.44; Al 2.05 -0.68 -8.44; Al 0.00 -6.39 6.13; Al -4.08 -2.51 7.55; Al 0.00 1.36 8.85; Sc 0.00 1.27 -8.93; Sc 0.00 6.45 -6.33; Sc -4.08 -2.63 -7.65; Al 4.09 3.94 7.54; Al 4.09 3.85 -7.61; Al -4.08 -6.39 6.12; Al 4.09 1.36 8.85; Sc 4.09 1.27 -8.93; Sc 4.09 6.45 -6.33; Al 0.00 -5.09 8.84; Al -2.04 -3.16 9.51; Al 2.05 -3.16 9.51; Al 0.00 -1.23 10.17; Sc -2.04 3.30 9.48; Sc 2.05 3.30 9.48; Al -2.04 5.89 8.18; Al 2.05 5.89 8.18; Al 0.00 -1.32 -10.22; Al -2.04 3.21 -9.63; Al 2.05 3.21 -9.63; Al -2.04 5.85 -8.37; Al 2.05 5.85 -8.37; Al -2.04 -3.32 -9.67; Al 2.05 -3.32 -9.67; Al 0.00 -5.28 -9.01; Al -4.08 -5.09 8.84; Al -2.04 0.72 10.81; Al 2.05 0.72 10.81; Al -4.08 -1.23 10.17; Al -4.08 -1.32 -10.22; Al -4.08 -5.28 -9.01; Al 0.00 5.11 -10.01; Al 0.00 5.25 10.13; Al 0.00 2.65 11.43; Al 0.00 2.74 -11.42; Sc -2.04 0.70 -11.65; Sc 2.05 0.70 -11.65; Al 0.00 -3.88 -11.25; Al 4.09 5.11 -10.01; Al 0.00 -3.80 11.44; Al 4.09 5.25 10.13; Sc -2.04 -5.73 10.80; Sc 2.05 -5.73 10.80; Al 4.09 2.65 11.43; Sc -2.04 -1.86 12.12; Sc 2.05 -1.86 12.12; Al 4.09 2.74 -11.42; Al -4.08 -3.88 -11.25; Al -4.08 -3.80 11.44; Al 0.00 0.08 12.77; Al 0.00 -1.11 -12.76; Sc -2.04 -6.01 -11.30; Sc 2.05 -6.01 -11.30; Al -2.04 4.60 12.07; Al 2.05 4.60 12.07; Al 4.09 0.08 12.77; Al -4.08 -1.11 -12.76; Sc -2.04 -3.10 -13.08; Sc 2.05 -3.10 -13.08; Al 0.00 5.18 -12.66; Sc -2.04 2.03 13.37; Sc 2.05 2.03 13.37; Al -2.04 3.37 -13.13; Al 2.05 3.37 -13.13; Al 0.00 1.40 -13.80; Al 0.00 -6.37 12.74; Al 4.09 5.18 -12.66; Al 0.00 -2.54 14.06; Al -2.04 -4.44 13.44; Al 2.05 -4.44 13.44; Al 4.09 1.40 -13.80; Al 0.00 3.95 14.00; Al -2.04 -0.51 -14.43; Al 2.05 -0.51 -14.43; Al 0.00 -5.14 -13.68; Al -4.08 -6.37 12.74; Al -4.08 -2.54 14.06; Al 4.09 3.95 14.00; Al -4.08 -5.14 -13.68; Sc -2.04 5.89 -14.54; Sc 2.05 5.89 -14.54"}, "run_times": ["relaxations with the learned potential PET-MAD, which propose the guest's sites, 3 runs (108 to 176 atoms): 79 to 267 s each on 16 vCPUs (AMD EPYC).", "r²SCAN relaxation, 15 runs (108 to 176 atoms): 44 to 832 s each on 8 vCPUs (AMD EPYC, AMD EPYC 9755, Intel Xeon).", "r²SCAN single point, with a search for lower electronic states, in the DFT code, 2 runs (108 atoms): 219 to 276 s each on 8 vCPUs (AMD EPYC).", "PBEsol stresses of the perfect crystal, for its lattice, in the DFT code (4 atoms): 5 s on 16 vCPUs (AMD EPYC).", "PBEsol single point, with a search for lower electronic states, in the DFT code, 2 runs (108 atoms): 105 to 111 s each on 8 vCPUs (AMD EPYC).", "RPBE stresses of the perfect crystal, for its lattice, in the DFT code (4 atoms): 5 s on 16 vCPUs (AMD EPYC).", "RPBE single point, with a search for lower electronic states, in the DFT code, 2 runs (108 atoms): 114 to 181 s each on 8 vCPUs (AMD EPYC).", "r²SCAN single point, with a search for lower electronic states, in the DFT code, 9 runs (176 atoms): 420 to 1,065 s each on 16 vCPUs (AMD EPYC, AMD EPYC 9755, Intel Xeon).", "PBEsol single point, with a search for lower electronic states, in the DFT code, 4 runs (176 atoms): 324 to 509 s each on 16 vCPUs (AMD EPYC, Intel Xeon).", "RPBE single point, with a search for lower electronic states, in the DFT code, 4 runs (176 atoms): 245 to 775 s each on 16 vCPUs (AMD EPYC, Intel Xeon)."]}